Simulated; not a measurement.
{"formula": "CuFe2F8·2H2O", "space_group": "C2/c", "property": "electronic permittivity and Born charges", "method": {"name": "HSE06 perturbation theory, with the ions held, on the structure from r²SCAN+U (U = 2.5 eV on Fe), in its magnetic order", "program": "dft", "known_error": "In our tests of HSE06 on 15 magnetic insulators, beside four in which it gave no value or didn't finish, the electronic permittivity was typically 6% from the measured one, and no crystal's mean error was much over 10%, except in two compounds of Eu, whose values were 20 and 51% too high, but no tested crystal was molecular or hydrogen-bonded."}, "notes": ["The indices and the reflectance, at normal incidence, hold well below the gap and above the vibrations, and the polarisability is by Clausius and Mossotti's relation. A single permittivity is a mean over directions, and the single index and the reflectance follow from the mean electronic permittivity. The principal indices are listed lowest first, and the birefringence is their spread.", "Tensors have x along a and y in the plane of a and b, and a Born tensor is that of the atom at its site's listed position, with a row for each direction of the field. An element's sites are numbered in the structure's order.", "The structure's stability wasn't tested in HSE06.", "The remaining notes are on the crystal's structure and ground state.", "r²SCAN+U can choose the wrong magnetic order, or give one to a crystal that really has none."], "caution": "The crystal's structure or ground state is in some doubt; see the notes after the results.", "structure": {"cell": {"a": 7.521, "b": 7.523, "c": 13.001, "beta": 90.26}, "sites": [["Cu", "4c", 0.25, 0.25, 0], ["Fe", "8f", 0.2497, 0.0578, 0.2529], ["O", "8f", 0.0041, 0.2646, 0.4914], ["H", "8f", 0.0782, 0.1753, 0.4578], ["H", "8f", 0.0788, 0.3373, 0.5364], ["F", "4e", 0, 0.1175, 0.25], ["F", "4e", 0, 0.5026, 0.25], ["F", "8f", 0.1923, 0.1909, 0.7417], ["F", "8f", 0.2499, 0.4255, 0.8956], ["F", "8f", 0.246, 0.0495, 0.4]], "relaxed_in": "r²SCAN+U (U = 2.5 eV on Fe)", "starting_structure": "a measured one from the Crystallography Open Database"}, "values": {"electronic_permittivity": 2.39, "refractive_index": 1.55, "principal_refractive_indices": [1.537, 1.543, 1.557], "birefringence": 0.02, "reflectance_below_the_gap": 0.046, "electronic_polarisability_Å3_per_formula_unit": 13.9, "electronic_permittivity_tensor": [[2.42, 0, -0.01], [0, 2.36, 0], [-0.01, 0, 2.38]], "born_charges_e": [{"site": "Cu", "mean": 2.02, "tensor": [[2.16, -0.05, -0.05], [-0.04, 1.83, -0.18], [-0.04, -0.43, 2.07]]}, {"site": "Fe", "mean": 3.68, "tensor": [[3.76, -0.3, -0.02], [0.28, 3.75, -0.11], [-0.02, -0.07, 3.53]]}, {"site": "O", "mean": -0.97, "tensor": [[-1.2, 0.01, -0.01], [-0.02, -0.83, -0.09], [0.03, -0.22, -0.87]]}, {"site": "H1", "mean": 0.59, "tensor": [[0.59, -0.35, -0.25], [-0.22, 0.58, 0.13], [-0.28, 0.24, 0.6]]}, {"site": "H2", "mean": 0.59, "tensor": [[0.58, 0.3, 0.29], [0.21, 0.55, 0.11], [0.28, 0.2, 0.62]]}, {"site": "F1", "mean": -1.26, "tensor": [[-2.42, 0, -0.04], [0, -0.71, 0], [0.02, 0, -0.64]]}, {"site": "F2", "mean": -1.26, "tensor": [[-2.45, 0, 0.06], [0, -0.72, 0], [-0.01, 0, -0.62]]}, {"site": "F3", "mean": -1.26, "tensor": [[-0.72, 0.01, -0.02], [0.01, -2.42, 0.05], [-0.01, -0.01, -0.64]]}, {"site": "F4", "mean": -1.13, "tensor": [[-0.66, 0.03, 0.01], [-0.02, -0.85, 0.32], [0.01, 0.42, -1.87]]}, {"site": "F5", "mean": -1.25, "tensor": [[-1.01, 0.05, 0.01], [-0.01, -0.97, 0.03], [0.01, -0.06, -1.77]]}]}, "ground_state": {"method": "r²SCAN+U", "program": "dft", "energy_above_hull_meV_per_atom": 0, "magnetic_order": "antiferromagnetic"}, "notes_on_the_results": {"notes": ["The remaining notes are on the crystal's structure and ground state.", "The crystal has moments on Cu, which has no U, and in our tests on such compounds the gap in r²SCAN+U was typically a third of HSE06's."]}, "run_times": {"this_property": ["HSE06 single point (34 atoms, 16 k-points, spin-polarised): 59 s on 16 vCPUs (AMD EPYC).", "HSE06 DFPT permittivity and Born charges with their ground state (34 atoms, 16 k-points, further k-points of its own for the field's response, spin-polarised): 14 min on 32 vCPUs (AMD EPYC).", "Together these used 7.7 vCPU-hours."]}}